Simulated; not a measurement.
{"formula": "Sr2MgGa", "space_group": "Fm-3m", "property": "orbital make-up of the electronic states", "method": {"name": "r²SCAN, with Löwdin's projections of the states", "program": "our DFT code", "known_error": "In our tests on 61 crystals, our DFT code and VASP agreed within 0.05 eV on a centre and 1 point on a share nine times in ten, but another choice of orbitals often changes a share by 10 to 60% of itself, and typically moves a centre by 0.1 eV, or by 0.3 for an early metal's d and 0.7 for a metal's p."}, "notes": ["Our DFT code projects the states on free atoms' orbitals, made orthogonal by Löwdin's method, and our own script averages over energy, so counts and shares are approximate.", "A shell's centre is the mean energy of the middle 80% of its filled states, over all its element's atoms, and its marks are the means around their 10% and 90% points. Its count includes its share of the bonds, so a formally empty shell has one too.", "Energies are from the Fermi level, and states are counted down to −17 eV. A shell may have gaps between its marks, so its centre is a mean and needn't be a level. Weight in a distant band can pull a mark far out, and the centre too.", "Densities of states are of both spins, and are converged to about 5%, except beside narrow peaks and in dips. Those at the Fermi level are averaged over about 0.1 eV, so beside a steep edge they take in its tail.", "The rest of the states lies in shells that aren't named, such as most elements' outer s, or in no orbital, as between the atoms. Most metals' empty p shells aren't projected on, so their neighbours' counts and shares take in part of that weight.", "The empty d shell of Sr is projected on for the shares, and not for the counts.", "The d shell of Sr is wide enough to take in part of the neighbours' states, so its weight at the Fermi level can be too high."], "caution": "The crystal's structure or ground state is in some doubt; see the notes after the results.", "values": {"filled_shells": {"Ga 4s": {"electrons_per_atom": 1.7, "centre_eV": -5.54, "lower_mark_eV": -6.0, "upper_mark_eV": -3.7}, "Ga 4p": {"electrons_per_atom": 3.4, "centre_eV": -0.94, "lower_mark_eV": -2.7, "upper_mark_eV": -0.2}}, "states_at_the_fermi_level_per_eV_per_atom": 0.7, "mean_states_per_eV_per_atom_in_ranges_from_the_fermi_level": {"−1.5 to 0 eV": 0.73, "−0.3 to 0 eV": 0.7, "0 to 0.3 eV": 0.57, "0 to 1.5 eV": 0.53}, "shares_at_the_fermi_level_percent": {"Sr 4d": 46, "Ga 4p": 40, "Ga 4s": 1, "the rest": 14}, "states_at_the_fermi_level_per_eV_per_atom_of_its_element": {"Sr 4d": 0.64, "Ga 4s": 0.029, "Ga 4p": 1.11}}, "structure": {"cell": {"a": 8.019}, "sites": [["Sr", "8c", 0.25, 0.25, 0.25], ["Mg", "4a", 0, 0, 0], ["Ga", "4b", 0.5, 0.5, 0.5]], "relaxed_in": "r²SCAN", "starting_structure": "a calculated one from the Alexandria database"}, "ground_state": {"method": "r²SCAN", "program": "our DFT code", "energy_above_hull_meV_per_atom": 92, "magnetic_order": "none"}, "notes_on_the_results": {"notes": ["Within 1.5 eV of the Fermi level the density of states, per eV and atom and averaged over about 0.1 eV, is highest (1.19) at −0.80 eV. It stays above half of that from −1.08 to +0.13 eV. Within 1.5 eV of the Fermi level it is lowest (0.21) at +0.45 eV.", "The remaining notes are on the crystal's structure and ground state.", "Another structure of this formula, one from Alexandria in space group P4/mmm, lies 21 meV per atom below the crystal."]}, "run_times": {"this_property": ["Our DFT code, r²SCAN single point with density of states, 2 runs (4 atoms, 8×8×8 k-mesh, 14×14×14 k-mesh for the density of states): 14 to 15 s each on 4 vCPUs (AMD EPYC).", "Of these, the runs added for the analysis of the shells (methods run: r²SCAN) used 60 vCPU-seconds.", "Of these, the runs added for the analysis of the Fermi level (methods run: r²SCAN) used 56 vCPU-seconds.", "A calculation may also rest on runs that weren't added for it."]}}